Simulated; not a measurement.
{"formula": "SrPuO2Cl", "space_group": "P2_1/m", "property": "band gap", "method": {"name": "HSE06, without phonons or spin–orbit coupling", "program": "dft", "known_error": "We have no test on such magnets, and in our tests on four magnetic dioxides of actinides HSE06 missed the measured gap by 0.3 eV on average."}, "notes": ["HSE06 with spin–orbit coupling isn't set up here for magnets.", "Spin–orbit coupling, which is left out, splits a partly filled f shell, and may change this gap markedly.", "The remaining notes are on the crystal's structure and ground state.", "A partly filled 5f shell has several states in r²SCAN, and a calculation can end in one that is up to 0.1 eV per atom above the lowest, with another gap and another ranking of the magnetic orders.", "r²SCAN puts the filled 5f levels of plutonium too high and the empty ones too low, so the real gap may be much wider than r²SCAN's, as it was by 1.5 to 2 eV in our tests of three dioxides.", "The ground state's two gaps alone don't show whether spin–orbit coupling has inverted the bands.", "r²SCAN can choose the wrong magnetic order, or give one to a crystal that really has none."], "caution": "The crystal's structure or ground state is in some doubt; see the notes after the results.", "values": {"band_gap_eV": 2.24, "gap_type": "direct", "valence_top_at": "Γ", "conduction_bottom_at": "Γ", "least_direct_gap_eV": 2.24, "band_gap_with_spin_orbit_eV": null}, "structure": {"cell": {"a": 6.753, "b": 4.294, "c": 7.917, "beta": 108.9}, "sites": [["Sr", "2e", 0.1748, 0.25, 0.4254], ["Pu", "2e", 0.1713, 0.25, 0.9239], ["O", "2e", 0.9533, 0.25, 0.0925], ["O", "2e", 0.9932, 0.25, 0.6453], ["Cl", "2e", 0.5373, 0.25, 0.2655]], "relaxed_in": "r²SCAN", "starting_structure": "a calculated one from the Open Quantum Materials Database"}, "ground_state": {"method": "r²SCAN", "program": "dft", "energy_above_hull_meV_per_atom": 89, "band_gap_eV": 0.63, "band_gap_with_spin_orbit_eV": 0.43, "magnetic_order": "ferromagnetic", "kind_of_order_is_decided_in_this_method": false}, "notes_on_the_results": {"notes": ["Both edges belong to the majority spin.", "The remaining notes are on the crystal's structure and ground state.", "The ground state's moments on plutonium are the spins alone, without the orbital moments that spin–orbit coupling brings. The real moments on plutonium, and their order, may be quite different, or they may vanish.", "The magnetic order is undecided, since the lowest states are too close to rank with confidence."]}, "run_times": {"this_property": ["HSE06 single point with band energies, 2 runs (10 atoms, 45 k-points, bands at 9 k-points, spin-polarised): 3.9 to 7.0 min each on 16 vCPUs (Intel Xeon).", "PBEsol+U single point, 2 runs (10 atoms, 12 k-points, spin-polarised): 9 to 18 s each on 4 vCPUs (Intel Xeon).", "PBEsol+U search for the lowest filling of the orbitals (10 atoms, 12 k-points, spin-polarised, light settings): 39 s on 4 vCPUs (Intel Xeon).", "Together these used 3.0 vCPU-hours."]}}